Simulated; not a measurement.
{"material": "amorphous SiO₂/largely crystalline HfO₂ with an oxide layer of 50% Ba and 50% Th", "family": "dipole layers between amorphous silica and largely crystalline hafnia", "design": {"dopant": "Ba", "codopant": "Th", "share": 50}, "added_cations_1e14_per_cm2": {"Ba": 3.63, "Th": 3.63}, "method": "Learned potentials made this structure. NEP89 quenched the two films, and PET-MAD relaxed them, and then, with every mass set to 25 u, melted the middle of the stack at 5000 K, held it at 3200 K for 4.5 ps, cooled it to 1400 K in 9 ps and then to 100 K, and relaxed it. r²SCAN at 500 eV (PAW, Γ point, dipole correction) then relaxed it for up to 12 steps, towards 0.12 eV/Å. Atoms tagged 0 stayed where the potentials put them, and those tagged 2 moved as one body. The undoped stacks' and crystalline oxides' values were calculated beforehand in the DFT code, with the same PAW files. A threshold shift is the vacuum step of a blank, which is the same stack with a layer of HfO₂, less this stack's.", "check_against_measurements": "This method missed its check: for six elements, differences between mean shifts were 0.32 V off, where 0.25 was allowed and predicting no change gives 0.44. That supports a large change's direction, and not its size. The other quantities are unchecked. No measured shift was compared for Ba. No measured shift was compared for Th.", "limits": "There is no silicon channel, gate metal or fixed charge, and the layer was put at the interface by hand. The potentials have no explicit long-range electrostatics. PET-MAD's energies favour large dipoles more than r²SCAN's do, so it probably exaggerates differences between layers. The slab's free faces can set its gap. The melt's height is fixed by an assumed volume for each oxide, which the added thickness mostly repeats.", "note": "This is one small glass. Its step scatters from glass to glass by 0.6 to 1.2 V, depending on the layer, so only the mean of many is a prediction. A state's shares are as the DFT code divides it among the atoms, and another division would give other shares.", "zero_of_the_shifts": "The blank only adds HfO₂ to HfO₂, which should shift nothing, yet its vacuum step lies 0.26 ± 0.05 V from that of the stack with no layer, for an unknown cause. So the zero of these shifts is unsure by about that much, and those from the blank were mostly more negative than the measured ones.", "threshold_shift_of_all_cells_V": {"mean": -1.018, "standard_error": 0.074, "cells": 128, "mean_from_the_stack_with_no_layer": -0.753}, "r2SCAN": {"vacuum_step_hafnia_less_silica_eV": -0.265, "slab_gap_eV": 3.718, "highest_filled_state_shares": {"O": 0.96, "Si": 0.0, "Hf": 0.04, "Th": 0.0, "Ba": 0.0}, "lowest_empty_state_shares": {"O": 0.5, "Si": 0.05, "Hf": 0.02, "Th": 0.05, "Ba": 0.38}, "threshold_shift_V": -1.416, "largest_force_left_eV_per_angstrom": 0.176, "dopants": {"Ba": {"effective_coordination_number": 5.81, "oxygen_bond_angstrom": 2.695, "share_of_its_oxygens_on_Si": 0.68, "share_of_its_oxygens_on_Hf": 0.41}, "Th": {"effective_coordination_number": 5.55, "oxygen_bond_angstrom": 2.321, "share_of_its_oxygens_on_Si": 0.61, "share_of_its_oxygens_on_Hf": 0.43}}, "Si_O_Si_bridges": 38, "oxygens_on_one_Si": 20, "O_O_bonds": 0}, "structure_from_the_learned_potentials": {"cell_angstrom": [10.5, 10.5, 30.0], "elements": "O O Si O O Si O Si Si O O O Si O O O O O O O O O O Si O O O O O Si Si O Si Si O O O O Si O O O O Si Si O Si Si Si O O Si Si O Si O O O Si O O O Si O Si O O Si O O O Si O O Hf O O O Hf O Hf O O O O O O Hf O O Hf O O O O O Hf O Hf O Hf O Hf O Hf Hf O Hf Hf Hf O Hf O O Hf O O Hf O Hf O Hf O O O O O O O O Hf Hf O Hf O O O O Hf O Hf O O O Th Th O Th O O Th Ba O O O O Ba O Ba Ba O O O O", "tags": "10111001000001111011110001100110010111100010001010000010110100100001101012122121121112211211112112221122221222212121212211221221111211122221121211111111111111111111", "positions_angstrom": [[0.01, 5.997, 18.897], [4.267, 9.809, 9.052], [4.552, 3.832, 15.828], [1.005, 3.949, 14.411], [8.683, 2.139, 14.225], [1.011, 0.326, 7.005], [6.202, 9.382, 7.132], [6.892, 8.88, 17.242], [4.406, 6.244, 7.474], [1.91, 1.123, 5.904], [3.037, 5.492, 7.864], [6.726, 3.792, 5.444], [10.164, 8.204, 6.892], [1.202, 6.657, 10.13], [8.808, 3.118, 11.716], [3.308, 0.193, 13.24], [6.028, 10.14, 13.734], [7.624, 4.59, 7.862], [2.359, 9.456, 10.954], [6.202, 7.336, 13.73], [2.124, 1.192, 15.855], [3.096, 1.289, 10.343], [8.337, 10.475, 8.122], [10.288, 6.881, 9.434], [7.386, 8.302, 9.171], [1.906, 4.124, 9.686], [6.644, 6.431, 11.075], [5.408, 3.419, 7.726], [9.9, 5.67, 8.428], [3.102, 9.26, 12.415], [6.037, 8.714, 12.916], [10.489, 1.35, 7.71], [3.357, 1.663, 6.43], [1.924, 5.394, 10.788], [8.288, 2.269, 6.791], [0.393, 6.61, 14.016], [0.902, 4.866, 12.007], [2.277, 6.947, 15.839], [7.6, 7.637, 10.649], [9.252, 4.658, 5.94], [2.946, 2.609, 7.711], [0.332, 9.541, 6.279], [4.594, 8.646, 12.118], [2.288, 4.052, 8.04], [7.985, 3.82, 6.472], [8.599, 2.178, 9.426], [7.686, 2.612, 10.647], [4.647, 9.438, 7.511], [2.858, 10.379, 9.626], [0.233, 6.815, 6.257], [1.908, 10.267, 8.229], [6.268, 4.406, 8.715], [8.918, 1.454, 8.029], [4.84, 5.424, 6.108], [0.266, 5.079, 13.53], [10.433, 8.205, 8.506], [2.294, 8.268, 13.406], [6.577, 3.754, 10.168], [7.622, 9.087, 7.786], [9.176, 7.148, 10.602], [4.16, 0.255, 6.658], [5.475, 5.844, 8.682], [8.323, 3.38, 13.277], [4.175, 7.852, 7.264], [10.364, 5.351, 6.896], [8.543, 8.26, 6.733], [1.026, 4.237, 7.039], [1.444, 7.683, 14.688], [3.326, 5.857, 11.344], [4.233, 2.712, 5.514], [7.336, 8.794, 11.842], [5.255, 3.833, 6.129], [2.75, 5.946, 18.956], [6.715, 0.726, 24.496], [9.934, 0.885, 19.049], [6.718, 4.225, 24.505], [1.464, 0.723, 24.496], [8.742, 9.852, 19.555], [2.759, 9.466, 24.127], [7.9, 5.277, 19.17], [6.539, 6.075, 20.361], [9.485, 2.473, 22.736], [3.034, 0.521, 20.884], [2.693, 4.169, 20.65], [6.138, 9.425, 18.618], [9.156, 7.725, 24.548], [6.763, 5.972, 22.544], [9.459, 4.122, 19.091], [0.042, 4.316, 20.896], [6.76, 9.475, 22.538], [1.724, 9.552, 20.313], [10.17, 0.937, 16.986], [9.574, 3.997, 17.048], [0.617, 7.753, 20.797], [6.764, 2.482, 22.542], [3.368, 8.982, 19.266], [2.036, 2.246, 20.431], [1.512, 5.969, 22.544], [2.762, 2.469, 24.13], [6.716, 7.726, 24.497], [6.984, 9.333, 20.513], [3.248, 3.956, 16.849], [8.011, 9.472, 24.122], [4.232, 9.468, 22.736], [0.098, 0.723, 23.022], [8.012, 2.471, 24.126], [4.844, 0.809, 17.266], [8.012, 5.972, 24.129], [2.76, 5.967, 24.131], [0.097, 7.722, 23.023], [3.905, 7.719, 24.554], [4.396, 0.353, 19.246], [3.91, 4.218, 24.556], [0.394, 0.738, 20.855], [5.346, 7.72, 23.026], [5.308, 6.028, 18.685], [4.234, 5.97, 22.743], [1.192, 10.061, 16.881], [1.464, 7.719, 24.499], [0.101, 4.223, 23.026], [0.76, 2.854, 18.865], [1.376, 5.781, 20.429], [9.156, 0.72, 24.547], [9.483, 9.473, 22.73], [5.602, 7.822, 20.902], [3.904, 0.714, 24.549], [1.514, 2.479, 22.543], [3.073, 9.389, 16.441], [5.409, 4.432, 20.776], [5.721, 0.454, 20.714], [3.957, 0.477, 15.592], [5.351, 4.222, 23.03], [5.812, 3.897, 16.837], [4.145, 4.36, 19.204], [8.592, 2.283, 19.174], [4.237, 2.472, 22.742], [1.51, 9.47, 22.54], [9.16, 4.22, 24.55], [5.346, 0.72, 23.024], [0.501, 8.938, 18.459], [9.476, 7.716, 19.124], [1.467, 4.222, 24.504], [5.758, 7.953, 16.534], [9.484, 5.972, 22.74], [5.174, 5.485, 12.534], [5.109, 1.698, 12.555], [9.146, 4.769, 13.646], [1.053, 3.148, 16.521], [8.133, 7.837, 17.62], [1.712, 0.528, 18.723], [3.778, 7.405, 17.515], [7.436, 1.987, 16.772], [6.86, 1.402, 11.266], [0.525, 8.93, 15.274], [4.593, 2.362, 14.955], [4.68, 5.065, 14.78], [1.426, 2.246, 11.824], [7.494, 10.002, 16.289], [7.289, 5.85, 15.976], [8.78, 10.039, 14.134], [8.123, 7.554, 20.569], [3.8, 2.345, 19.261], [4.013, 3.412, 12.259], [6.717, 3.673, 13.208]]}, "structure_after_r2SCAN": {"cell_angstrom": [10.5, 10.5, 30.0], "elements": "O O Si O O Si O Si Si O O O Si O O O O O O O O O O Si O O O O O Si Si O Si Si O O O O Si O O O O Si Si O Si Si Si O O Si Si O Si O O O Si O O O Si O Si O O Si O O O Si O O Hf O O O Hf O Hf O O O O O O Hf O O Hf O O O O O Hf O Hf O Hf O Hf O Hf Hf O Hf Hf Hf O Hf O O Hf O O Hf O Hf O Hf O O O O O O O O Hf Hf O Hf O O O O Hf O Hf O O O Th Th O Th O O Th Ba O O O O Ba O Ba Ba O O O O", "tags": "10111001000001111011110001100110010111100010001010000010110100100001101012122121121112211211112112221122221222212121212211221221111211122221121211111111111111111111", "positions_angstrom": [[0.227, 5.552, 18.491], [4.267, 9.809, 9.052], [4.596, 3.422, 15.657], [0.88, 3.6, 14.028], [8.534, 1.919, 14.215], [1.011, 0.326, 7.005], [6.202, 9.382, 7.132], [7.161, 8.421, 16.848], [4.406, 6.244, 7.474], [1.91, 1.123, 5.904], [3.037, 5.492, 7.864], [6.726, 3.792, 5.444], [10.164, 8.204, 6.892], [1.22, 6.636, 10.08], [8.769, 2.783, 11.72], [3.051, 0.039, 13.02], [5.712, 9.997, 13.677], [7.624, 4.59, 7.862], [2.149, 9.402, 10.756], [5.658, 7.255, 13.466], [2.317, 0.835, 15.528], [3.172, 1.212, 10.355], [8.337, 10.475, 8.122], [10.288, 6.881, 9.434], [7.386, 8.302, 9.171], [1.9, 4.071, 9.648], [6.672, 6.3, 11.008], [5.408, 3.419, 7.726], [9.9, 5.67, 8.428], [2.943, 9.14, 12.174], [5.791, 8.648, 12.718], [10.489, 1.35, 7.71], [3.357, 1.663, 6.43], [1.873, 5.335, 10.753], [8.288, 2.269, 6.791], [0.303, 6.35, 13.83], [0.711, 4.752, 11.79], [2.39, 6.586, 15.393], [7.565, 7.553, 10.623], [9.252, 4.658, 5.94], [2.946, 2.609, 7.711], [0.332, 9.541, 6.279], [4.492, 8.823, 11.722], [2.288, 4.052, 8.04], [7.985, 3.82, 6.472], [8.599, 2.178, 9.426], [7.596, 2.47, 10.62], [4.647, 9.438, 7.511], [2.839, 10.34, 9.585], [0.233, 6.815, 6.257], [1.908, 10.267, 8.229], [6.268, 4.406, 8.715], [8.918, 1.454, 8.029], [4.84, 5.424, 6.108], [0.116, 4.836, 13.337], [10.433, 8.205, 8.506], [2.246, 7.973, 13.035], [6.545, 3.68, 10.144], [7.622, 9.087, 7.786], [9.174, 7.154, 10.598], [4.16, 0.255, 6.658], [5.475, 5.844, 8.682], [8.2, 3.124, 13.228], [4.175, 7.852, 7.264], [10.364, 5.351, 6.896], [8.543, 8.26, 6.733], [1.026, 4.237, 7.039], [1.468, 7.376, 14.366], [3.271, 5.749, 11.35], [4.233, 2.712, 5.514], [7.225, 8.687, 11.84], [5.255, 3.833, 6.129], [3.052, 5.589, 18.538], [6.979, 0.275, 24.055], [10.186, 0.424, 18.672], [6.982, 3.774, 24.064], [1.728, 0.273, 24.055], [8.97, 9.419, 19.186], [3.023, 9.015, 23.686], [8.077, 4.744, 18.771], [6.759, 5.654, 19.948], [9.749, 2.022, 22.296], [3.305, 0.061, 20.483], [2.916, 3.722, 20.153], [6.394, 8.983, 18.2], [9.42, 7.274, 24.107], [7.027, 5.521, 22.103], [9.672, 3.641, 18.786], [0.304, 3.893, 20.489], [7.024, 9.024, 22.098], [2.006, 9.102, 19.905], [10.373, 0.538, 16.61], [9.656, 3.555, 16.75], [0.866, 7.312, 20.367], [7.028, 2.031, 22.101], [3.595, 8.531, 18.778], [2.32, 1.796, 19.988], [1.776, 5.519, 22.103], [3.026, 2.018, 23.689], [6.98, 7.276, 24.056], [7.22, 8.888, 20.091], [3.204, 3.596, 16.5], [8.275, 9.021, 23.681], [4.496, 9.017, 22.296], [0.362, 0.272, 22.581], [8.276, 2.021, 23.685], [5.085, 0.343, 16.869], [8.276, 5.521, 23.688], [3.024, 5.516, 23.69], [0.361, 7.271, 22.582], [4.169, 7.268, 24.113], [4.623, -0.1, 18.836], [4.174, 3.767, 24.115], [0.674, 0.27, 20.432], [5.61, 7.269, 22.585], [5.597, 5.641, 18.225], [4.498, 5.519, 22.302], [1.479, 9.724, 16.506], [1.727, 7.268, 24.058], [0.365, 3.772, 22.586], [0.946, 2.39, 18.473], [1.657, 5.344, 19.971], [9.42, 0.269, 24.106], [9.747, 9.023, 22.29], [5.828, 7.386, 20.473], [4.168, 0.263, 24.108], [1.778, 2.028, 22.102], [3.294, 8.976, 15.953], [5.642, 4.007, 20.332], [5.977, 0.008, 20.284], [4.208, 0.087, 15.186], [5.615, 3.771, 22.589], [5.662, 3.31, 16.897], [4.437, 3.921, 18.728], [8.833, 1.801, 18.895], [4.5, 2.021, 22.302], [1.774, 9.02, 22.099], [9.424, 3.77, 24.109], [5.61, 0.269, 22.583], [0.708, 8.644, 18.116], [9.77, 7.319, 18.751], [1.731, 3.771, 24.063], [6.057, 7.49, 16.129], [9.748, 5.522, 22.299], [5.142, 5.274, 12.51], [4.832, 1.513, 12.175], [9.0, 4.548, 13.542], [1.111, 2.686, 16.156], [8.414, 7.412, 17.249], [2.047, 0.144, 18.326], [4.029, 6.958, 16.996], [7.486, 1.495, 16.677], [6.715, 1.213, 11.03], [0.622, 8.639, 14.976], [4.673, 2.076, 14.68], [4.941, 4.784, 14.836], [1.226, 2.164, 11.667], [7.741, 9.572, 15.912], [7.48, 5.21, 16.173], [8.931, 9.804, 13.861], [8.36, 7.094, 20.124], [4.081, 1.894, 18.874], [3.831, 3.315, 12.211], [6.623, 3.407, 12.966]]}, "run_times": ["melt and quench of 2 cells with the learned potential PET-MAD, 64 runs (164 atoms): 2,105 to 6,146 s each on 4 vCPUs (AMD EPYC, Intel Xeon).", "r²SCAN relaxation, 128 runs (164 atoms): 163 to 2,644 s each on 16 vCPUs (AMD EPYC, Intel Xeon).", "HSE06 single point, 4 runs (164 atoms): 470 to 730 s each on 16 vCPUs (AMD EPYC, Intel Xeon)."]}